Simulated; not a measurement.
{"material": "amorphous SiO₂/largely crystalline HfO₂ with an oxide layer of 75% Nb and 25% Ge", "family": "dipole layers between amorphous silica and largely crystalline hafnia", "design": {"dopant": "Ge", "codopant": "Nb", "share": 75}, "added_cations_1e14_per_cm2": {"Ge": 1.81, "Nb": 5.44}, "method": "Learned potentials made this structure. NEP89 quenched the two films, and PET-MAD relaxed them, and then, with every mass set to 25 u, melted the middle of the stack at 5000 K, held it at 3200 K for 4.5 ps, cooled it to 1400 K in 9 ps and then to 100 K, and relaxed it. r²SCAN at 500 eV (PAW, Γ point, dipole correction) then relaxed it for up to 12 steps, towards 0.12 eV/Å. Atoms tagged 0 stayed where the potentials put them, and those tagged 2 moved as one body. The undoped stacks' and crystalline oxides' values were calculated beforehand in the DFT code, with the same PAW files. A threshold shift is the vacuum step of a blank, which is the same stack with a layer of HfO₂, less this stack's.", "check_against_measurements": "This method missed its check: for six elements, differences between mean shifts were 0.32 V off, where 0.25 was allowed and predicting no change gives 0.44. That supports a large change's direction, and not its size. The other quantities are unchecked. No measured shift was compared for Ge. No measured shift was compared for Nb.", "limits": "There is no silicon channel, gate metal or fixed charge, and the layer was put at the interface by hand. The potentials have no explicit long-range electrostatics. PET-MAD's energies favour large dipoles more than r²SCAN's do, so it probably exaggerates differences between layers. The slab's free faces can set its gap. The melt's height is fixed by an assumed volume for each oxide, which the added thickness mostly repeats.", "note": "This is one small glass. Its step scatters from glass to glass by 0.6 to 1.2 V, depending on the layer, so only the mean of many is a prediction. A state's shares are as the DFT code divides it among the atoms, and another division would give other shares.", "zero_of_the_shifts": "The blank only adds HfO₂ to HfO₂, which should shift nothing, yet its vacuum step lies 0.26 ± 0.05 V from that of the stack with no layer, for an unknown cause. So the zero of these shifts is unsure by about that much, and those from the blank were mostly more negative than the measured ones. This layer's mean shift is negative from the blank and positive from the stack with no layer, so the calculation doesn't show which way it moves a threshold.", "threshold_shift_of_all_cells_V": {"mean": -0.16, "standard_error": 0.061, "cells": 126, "mean_from_the_stack_with_no_layer": 0.1}, "r2SCAN": {"vacuum_step_hafnia_less_silica_eV": -2.382, "slab_gap_eV": 2.787, "highest_filled_state_shares": {"O": 0.95, "Si": 0.01, "Hf": 0.02, "Nb": 0.01, "Ge": 0.0}, "lowest_empty_state_shares": {"O": 0.32, "Si": 0.0, "Hf": 0.07, "Nb": 0.61, "Ge": 0.0}, "threshold_shift_V": 0.459, "largest_force_left_eV_per_angstrom": 0.092, "dopants": {"Ge": {"effective_coordination_number": 4.42, "oxygen_bond_angstrom": 1.79, "share_of_its_oxygens_on_Si": 0.11, "share_of_its_oxygens_on_Hf": 0.56}, "Nb": {"effective_coordination_number": 4.87, "oxygen_bond_angstrom": 1.93, "share_of_its_oxygens_on_Si": 0.11, "share_of_its_oxygens_on_Hf": 0.64}}, "Si_O_Si_bridges": 46, "oxygens_on_one_Si": 4, "O_O_bonds": 0}, "structure_from_the_learned_potentials": {"cell_angstrom": [10.5, 10.5, 30.0], "elements": "O O O O O Si O Si O O O O Si O Si O Si O Si O O O O Si O Si Si Si O Si O O O Si O Si Si O Si Si O O Si O O Si O Si O O O O O O O Si Si O O O O Si O O O O O O Si O O Si O O O O Hf O Hf Hf Hf Hf O O O O O O O Hf O O O O O O Hf O Hf Hf O O O O O O Hf O O O O Hf O Hf O O O Hf O Hf O O O O Hf O O O O O Hf Hf Hf O O Hf Hf O O Hf O Hf Hf Hf O Nb Nb Nb O O O O O O Nb O Ge O O O O O O O Nb Nb Ge O O O O", "tags": "111010001010100110011111111010010001111111010010001100111010000001000010112111222221212221211121221211112122112121212222221122122212111112112112111111111111111111111111111", "positions_angstrom": [[9.599, 1.287, 17.325], [2.733, 7.907, 10.294], [5.657, 5.877, 11.671], [7.817, 4.798, 8.211], [7.777, 2.949, 18.803], [1.522, 1.25, 6.46], [5.402, 3.393, 7.954], [4.64, 0.647, 6.591], [2.914, 3.171, 15.043], [2.52, 8.545, 5.64], [4.071, 4.634, 9.986], [1.077, 5.396, 6.941], [4.398, 0.482, 9.678], [9.558, 6.74, 8.172], [8.636, 4.002, 7.055], [9.563, 0.905, 9.543], [2.933, 7.641, 11.926], [3.071, 0.876, 6.346], [10.462, 2.067, 8.814], [4.303, 8.118, 12.685], [1.703, 8.36, 12.728], [7.474, 6.667, 9.88], [3.311, 1.138, 13.196], [9.621, 5.538, 11.795], [10.002, 1.65, 12.015], [0.069, 8.345, 12.512], [6.548, 9.832, 11.657], [1.106, 8.886, 6.357], [8.143, 5.955, 12.378], [4.436, 5.568, 5.959], [0.708, 10.421, 5.897], [0.539, 2.977, 10.013], [4.964, 9.688, 5.958], [10.241, 6.297, 6.753], [1.336, 2.779, 5.854], [5.36, 8.672, 13.825], [4.276, 5.05, 11.541], [7.834, 0.262, 11.417], [3.463, 2.316, 12.064], [9.407, 0.428, 11.108], [3.048, 6.005, 12.008], [9.471, 5.07, 10.249], [2.011, 4.146, 6.487], [10.198, 9.557, 11.464], [1.316, 8.785, 7.984], [4.153, 4.334, 8.439], [10.297, 4.218, 12.423], [5.995, 3.208, 6.43], [0.04, 7.7, 5.975], [4.352, 5.691, 7.58], [10.456, 6.899, 11.763], [4.486, 8.879, 15.175], [7.597, 3.036, 6.324], [9.241, 5.176, 6.085], [2.972, 10.264, 9.443], [0.42, 2.935, 11.625], [7.013, 6.693, 11.428], [9.753, 3.099, 7.796], [6.959, 8.27, 11.676], [5.626, 4.54, 5.565], [3.855, 8.33, 7.879], [4.02, 8.399, 6.249], [4.667, 7.1, 5.513], [5.421, 1.825, 5.826], [1.115, 1.322, 8.005], [5.481, 10.088, 10.471], [2.792, 3.655, 7.84], [5.012, 0.698, 8.176], [2.661, 8.774, 8.901], [3.067, 4.83, 5.445], [4.342, 3.658, 12.369], [8.626, 5.834, 9.141], [2.102, 3.089, 20.688], [5.428, 1.785, 14.624], [2.269, 2.062, 24.554], [7.871, 2.862, 15.865], [3.994, 9.339, 20.416], [5.696, 5.613, 20.912], [7.519, 8.459, 24.127], [2.267, 5.873, 23.032], [0.519, 8.46, 24.129], [0.519, 3.209, 24.129], [7.519, 6.986, 22.739], [7.236, 8.005, 19.041], [0.518, 9.711, 22.544], [2.198, 5.449, 16.747], [0.519, 1.738, 22.739], [5.77, 7.314, 24.553], [0.519, 4.461, 22.546], [0.164, 5.129, 16.452], [9.267, 9.753, 24.5], [2.804, 0.405, 15.969], [2.27, 5.601, 20.8], [10.078, 6.162, 14.952], [9.268, 2.062, 24.553], [6.71, 7.897, 14.338], [4.019, 8.459, 24.13], [7.518, 1.736, 22.739], [2.196, 1.646, 19.222], [5.768, 5.873, 23.031], [5.974, 3.123, 20.638], [7.005, 5.612, 18.842], [5.745, 0.256, 20.722], [9.548, 8.387, 13.768], [2.268, 7.312, 24.555], [9.196, 5.654, 20.71], [5.768, 0.624, 23.028], [9.268, 7.312, 24.554], [7.707, 0.463, 19.025], [2.154, 8.258, 20.095], [4.016, 4.459, 22.548], [2.554, 6.644, 18.693], [7.518, 9.71, 22.543], [7.073, 4.362, 16.933], [4.017, 9.709, 22.546], [5.14, 4.854, 16.384], [2.266, 9.754, 24.503], [2.268, 0.624, 23.03], [0.519, 6.987, 22.74], [9.269, 0.624, 23.028], [5.768, 2.063, 24.554], [5.768, 4.505, 24.505], [0.513, 0.39, 19.114], [0.682, 1.127, 14.632], [7.518, 3.208, 24.129], [4.019, 1.737, 22.74], [9.023, 5.036, 17.606], [4.018, 6.985, 22.743], [7.516, 4.46, 22.546], [2.266, 4.504, 24.506], [5.996, 1.705, 19.141], [9.269, 5.873, 23.03], [7.543, 9.512, 20.424], [9.282, 0.357, 20.923], [4.1, 2.188, 19.615], [0.602, 9.463, 20.493], [3.969, 4.008, 20.499], [9.268, 4.502, 24.502], [9.485, 8.387, 20.003], [8.927, 6.816, 18.691], [5.769, 9.754, 24.502], [0.528, 4.444, 20.356], [7.607, 4.252, 20.427], [4.019, 3.208, 24.13], [0.389, 2.954, 18.898], [3.495, 4.04, 16.648], [6.494, 1.294, 15.851], [9.591, 1.705, 15.58], [0.541, 6.042, 18.741], [2.708, 8.15, 17.283], [5.752, 2.593, 17.311], [10.46, 3.414, 15.659], [4.033, 1.744, 10.646], [4.417, 7.577, 19.094], [8.451, 7.255, 15.052], [5.627, 10.46, 17.014], [5.925, 6.964, 19.744], [3.739, 4.934, 18.73], [2.353, 0.247, 20.944], [9.299, 3.043, 20.754], [7.538, 5.689, 15.51], [3.603, 10.334, 18.694], [8.141, 0.552, 15.051], [8.886, 7.711, 16.847], [3.801, 9.601, 16.79], [9.385, 1.673, 19.317], [2.398, 1.523, 14.65], [5.897, 10.056, 13.124], [2.727, 2.617, 17.567], [5.817, 8.314, 20.982], [1.943, 2.864, 12.081]]}, "structure_after_r2SCAN": {"cell_angstrom": [10.5, 10.5, 30.0], "elements": "O O O O O Si O Si O O O O Si O Si O Si O Si O O O O Si O Si Si Si O Si O O O Si O Si Si O Si Si O O Si O O Si O Si O O O O O O O Si Si O O O O Si O O O O O O Si O O Si O O O O Hf O Hf Hf Hf Hf O O O O O O O Hf O O O O O O Hf O Hf Hf O O O O O O Hf O O O O Hf O Hf O O O Hf O Hf O O O O Hf O O O O O Hf Hf Hf O O Hf Hf O O Hf O Hf Hf Hf O Nb Nb Nb O O O O O O Nb O Ge O O O O O O O Nb Nb Ge O O O O", "tags": "111010001010100110011111111010010001111111010010001100111010000001000010112111222221212221211121221211112122112121212222221122122212111112112112111111111111111111111111111", "positions_angstrom": [[9.681, 1.506, 17.148], [2.746, 7.886, 10.279], [5.715, 5.912, 11.666], [7.817, 4.798, 8.211], [7.881, 3.194, 18.594], [1.522, 1.25, 6.46], [5.402, 3.393, 7.954], [4.64, 0.647, 6.591], [3.068, 3.364, 14.892], [2.52, 8.545, 5.64], [4.079, 4.687, 9.978], [1.077, 5.396, 6.941], [4.408, 0.498, 9.665], [9.558, 6.74, 8.172], [8.636, 4.002, 7.055], [9.537, 0.941, 9.536], [2.98, 7.662, 11.901], [3.071, 0.876, 6.346], [10.462, 2.067, 8.814], [4.352, 8.175, 12.626], [1.754, 8.393, 12.698], [7.5, 6.703, 9.873], [3.399, 1.213, 13.118], [9.67, 5.577, 11.769], [10.071, 1.673, 12.006], [0.145, 8.388, 12.389], [6.59, 9.891, 11.652], [1.106, 8.886, 6.357], [8.217, 6.057, 12.377], [4.436, 5.568, 5.959], [0.708, 10.421, 5.897], [0.565, 2.988, 9.995], [4.964, 9.688, 5.958], [10.241, 6.297, 6.753], [1.336, 2.779, 5.854], [5.399, 8.714, 13.774], [4.332, 5.095, 11.522], [7.902, 0.289, 11.46], [3.522, 2.382, 11.982], [9.457, 0.46, 11.093], [3.111, 6.033, 12.037], [9.456, 5.062, 10.252], [2.011, 4.146, 6.487], [10.296, 9.596, 11.34], [1.316, 8.785, 7.984], [4.153, 4.334, 8.439], [10.339, 4.255, 12.403], [5.995, 3.208, 6.43], [0.04, 7.7, 5.975], [4.352, 5.691, 7.58], [10.526, 6.926, 11.675], [4.509, 8.914, 15.112], [7.597, 3.036, 6.324], [9.241, 5.176, 6.085], [2.99, 10.252, 9.474], [0.47, 2.972, 11.604], [7.056, 6.747, 11.42], [9.753, 3.099, 7.796], [6.977, 8.323, 11.654], [5.626, 4.54, 5.565], [3.855, 8.33, 7.879], [4.02, 8.399, 6.249], [4.667, 7.1, 5.513], [5.421, 1.825, 5.826], [1.115, 1.322, 8.005], [5.522, 10.166, 10.481], [2.792, 3.655, 7.84], [5.012, 0.698, 8.176], [2.661, 8.774, 8.901], [3.067, 4.83, 5.445], [4.428, 3.69, 12.315], [8.626, 5.834, 9.141], [2.207, 3.347, 20.476], [5.552, 1.979, 14.416], [2.39, 2.319, 24.348], [7.959, 3.022, 15.694], [4.113, 9.585, 20.232], [5.809, 5.878, 20.712], [7.64, 8.717, 23.92], [2.388, 6.13, 22.825], [0.639, 8.718, 23.923], [0.64, 3.466, 23.923], [7.64, 7.244, 22.532], [7.364, 8.259, 18.855], [0.639, 9.968, 22.338], [2.352, 5.67, 16.572], [0.64, 1.995, 22.533], [5.89, 7.572, 24.347], [0.64, 4.718, 22.34], [0.308, 5.299, 16.32], [9.387, 10.011, 24.294], [2.939, 0.622, 15.866], [2.402, 5.849, 20.602], [10.259, 6.37, 14.845], [9.388, 2.319, 24.346], [6.749, 7.954, 14.294], [4.14, 8.716, 23.924], [7.638, 1.994, 22.532], [2.317, 1.899, 19.019], [5.889, 6.13, 22.825], [6.098, 3.384, 20.438], [7.118, 5.869, 18.65], [5.866, 0.505, 20.532], [9.587, 8.504, 13.608], [2.389, 7.57, 24.349], [9.309, 5.908, 20.531], [5.888, 0.881, 22.822], [9.389, 7.57, 24.348], [7.809, 0.708, 18.833], [2.289, 8.497, 19.945], [4.137, 4.716, 22.342], [2.671, 6.878, 18.522], [7.639, 9.967, 22.337], [7.213, 4.543, 16.762], [4.137, 9.966, 22.339], [5.305, 5.11, 16.223], [2.387, 10.012, 24.297], [2.388, 0.881, 22.823], [0.64, 7.244, 22.534], [9.389, 0.882, 22.822], [5.889, 2.321, 24.347], [5.888, 4.762, 24.299], [0.637, 0.636, 18.911], [0.81, 1.324, 14.533], [7.639, 3.466, 23.923], [4.139, 1.994, 22.534], [9.153, 5.25, 17.48], [4.139, 7.243, 22.536], [7.637, 4.717, 22.34], [2.386, 4.761, 24.3], [6.092, 1.953, 18.95], [9.389, 6.131, 22.824], [7.667, 9.758, 20.221], [9.405, 0.615, 20.715], [4.212, 2.434, 19.458], [0.734, 9.712, 20.29], [4.087, 4.26, 20.302], [9.389, 4.76, 24.296], [9.616, 8.644, 19.803], [9.039, 7.061, 18.494], [5.89, 10.012, 24.296], [0.639, 4.683, 20.147], [7.726, 4.506, 20.22], [4.139, 3.466, 23.924], [0.492, 3.206, 18.681], [3.664, 4.282, 16.47], [6.589, 1.462, 15.651], [9.675, 1.904, 15.387], [0.67, 6.26, 18.563], [2.688, 8.416, 17.181], [5.826, 2.791, 17.116], [10.534, 3.614, 15.488], [4.042, 1.81, 10.556], [4.548, 7.851, 18.848], [8.559, 7.387, 14.892], [5.711, 10.638, 16.818], [6.042, 7.217, 19.527], [3.901, 5.184, 18.541], [2.466, 0.5, 20.75], [9.414, 3.292, 20.547], [7.758, 5.756, 15.303], [3.728, 10.592, 18.536], [8.248, 0.732, 14.861], [8.952, 7.922, 16.663], [3.882, 9.781, 16.666], [9.5, 1.912, 19.108], [2.517, 1.721, 14.546], [5.939, 10.115, 13.121], [2.84, 2.887, 17.396], [5.933, 8.556, 20.785], [2.001, 2.94, 12.051]]}, "run_times": ["melt and quench of 2 cells with the learned potential PET-MAD, 64 runs (171 atoms): 3,231 to 6,951 s each on 4 vCPUs (AMD EPYC).", "r²SCAN relaxation, 127 runs (171 atoms): 97 to 907 s each on 16 vCPUs (AMD EPYC, Intel Xeon).", "HSE06 single point, 4 runs (171 atoms): 388 to 1,281 s each on 16 vCPUs (AMD EPYC, Intel Xeon)."]}